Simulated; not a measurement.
{"formula": "SrCa5P4", "space_group": "C2/m", "property": "electric field gradients and quadrupole couplings", "method": {"name": "r²SCAN+rVV10", "program": "dft", "known_error": "In our tests on 74 crystals, 83 quadrupole couplings of various elements lay typically 10% from the measured ones, and within 25% four times in five, though small ones can be far off."}, "notes": ["The gradients are for atoms at rest. Vzz is the tensor's principal value of largest size. A coupling is the size of eQVzz/h, for the isotope's tabulated quadrupole moment Q (Stone, IAEA, INDC(NDS)-0833, 2021). A site's number counts its element's sites in the structure's order."], "caution": "The crystal's structure or ground state is in some doubt; see the notes after the results.", "structure": {"cell": {"a": 16.436, "b": 4.583, "c": 7.246, "beta": 95.22}, "sites": [["Sr", "2a", 0, 0, 0], ["Ca", "2c", 0, 0, 0.5], ["Ca", "4i", 0.3286, 0, 0.0065], ["Ca", "4i", 0.341, 0, 0.5245], ["P", "4i", 0.1909, 0, 0.2435], ["P", "4i", 0.463, 0, 0.2608]], "relaxed_in": "r²SCAN+rVV10", "starting_structure": "a calculated one from the Alexandria database"}, "values": {"sites": {"Sr": {"Vzz_1e21_V_per_m2": 8.88, "asymmetry": 0.41, "isotope": "87Sr", "quadrupole_coupling_size_MHz": 65.5, "highest_NQR_line_MHz": 10.8}, "Ca1": {"Vzz_1e21_V_per_m2": 7.35, "asymmetry": 0.32, "Vzz_axis": "at 89° to its shortest bond (to P)", "isotope": "43Ca", "quadrupole_coupling_size_MHz": 7.25, "highest_NQR_line_MHz": 1.54}, "Ca2": {"Vzz_1e21_V_per_m2": -2.46, "asymmetry": 0.09, "Vzz_axis": "at 13° to its shortest bond (to P)", "isotope": "43Ca", "quadrupole_coupling_size_MHz": 2.42, "highest_NQR_line_MHz": 0.519}, "Ca3": {"Vzz_1e21_V_per_m2": -2.18, "asymmetry": 0.09, "Vzz_axis": "towards a neighbouring P", "isotope": "43Ca", "quadrupole_coupling_size_MHz": 2.15, "highest_NQR_line_MHz": 0.46}, "P1": {"Vzz_1e21_V_per_m2": -1.82, "asymmetry": 0.32}, "P2": {"Vzz_1e21_V_per_m2": -3.07, "asymmetry": 0.35}}}, "ground_state": {"method": "r²SCAN+rVV10", "program": "dft", "energy_above_hull_meV_per_atom": 85, "magnetic_order": "none"}, "notes_on_the_results": {"notes": ["The remaining notes are on the crystal's structure and ground state.", "At its size, the gap in r²SCAN+rVV10 is typically 20 to 40% too narrow, by our tests, and can be under half the real one."]}, "run_times": {"this_property": ["r²SCAN+rVV10 single point with electric field gradients (10 atoms, 162 k-points): 8 s on 16 vCPUs (AMD EPYC)."]}}